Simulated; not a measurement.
{"formula": "Yb3SnO", "space_group": "Pm-3m", "property": "phonon-limited electrical resistivity", "method": {"name": "An attempt at harmonic phonons and their coupling to the electrons by linear response in r²SCAN, without spin–orbit coupling, and then at the Boltzmann equation, whose result our own script scales to the converged plasma energy", "program": "dft", "known_error": "In our tests it gave 0.35 to 1.6 times the measured resistivities of 37 compounds, and typically 0.85 times, but no crystal in those tests has f electrons among its bands. Those runs had passed the checks that this one failed."}, "notes": ["The DFT code relaxed the crystal again in r²SCAN, where its volume is the same. Linear response gave its harmonic phonons and their coupling to the electrons, on a mesh that stands for a supercell 14 Å wide. The electrons' smearing of 0.4 eV, with which the phonons were calculated, can hide a weak charge-density wave. For the sums over the Fermi surface, the phonons and their coupling were interpolated onto a much denser mesh.", "The remaining notes are on the crystal's structure and ground state.", "r²SCAN binds trivalent Yb too weakly, by about 0.6 eV for each Yb atom beyond its usual error, and divalent YbCl₂ by 0.4, in our tests against measurement."], "caution": "Some of these results are doubtful; see the notes after them.", "structure": {"cell": {"a": 4.758}, "sites": [["Yb", "3c", 0, 0.5, 0.5], ["Sn", "1a", 0, 0, 0], ["O", "1b", 0.5, 0.5, 0.5]], "relaxed_in": "r²SCAN", "starting_structure": "a measured one from the Crystallography Open Database"}, "values": {"resistivity_300K_microohm_cm": null}, "ground_state": {"method": "r²SCAN", "program": "dft", "energy_above_hull_meV_per_atom": 0, "magnetic_order": "none"}, "notes_on_the_results": {"notes": ["No value is given. It is a semimetal or a poor metal, with a plasma energy of 0.9 eV in r²SCAN, whose few carriers depend too much on the functional and the mesh.", "Its Fermi surface has features that are too fine for the mesh. The run's numbers follow all the same. They may be far off.", "By the Boltzmann equation, phonons give a perfect crystal 21.8 μΩ cm at 300 K.", "Carriers, in r²SCAN: a plasma energy of 0.88 eV, 0.11 states per eV per atom at the Fermi level, and a root mean square speed of 0.24 × 10⁶ m/s. The density of states is averaged over much less than 0.1 eV, and a mean over that range differs from it.", "Scattering: λ = 0.02, and λ_tr = 0.02 with each collision counted by how much it turns the current. Half of λ_tr comes from phonons under 12.9 meV. The lifetime, by Drude's formula, is 290 fs.", "In μΩ cm, the resistivity is 1207 λ_tr over the square of the plasma energy in eV, times 0.98 for how fully 300 K excites the phonons, and times 0.58 for the rest: the current favours the states that scatter least, and the bands change within kT of the Fermi level. With only the temperature and the phonons' excitation changed, as in Ziman's formula, it rises by 0.349% per K at 300 K, and falls to 4.35 μΩ cm at 77 K, where that formula errs high. Half of the resistivity at 77 K comes from phonons under 10.3 meV.", "The mean free path, weighted by the current, is 46.8 nm. A square wire 8 nm wide along an edge of the cubic cell would have 141 μΩ cm, if its walls scatter every electron diffusely. Wires in other directions may differ: in our two tests on cubic metals, they gave up to 7% more in NiAl, and about twice as much in ReO₃.", "By Drude's formula, the resistivity is scaled from the plasma energy on the Fermi surface's mesh to the converged one. The mean free path isn't scaled, and its change with the mesh isn't given. With an eighth of the points on the mesh for the Fermi surface, the resistivity comes out 45% higher, and the wire's differs by 9%. That is usually mostly the coarser mesh's own error, and no error bar. The density of states on the mesh for the Fermi surface is 41% above the converged one, so λ is probably about as much too high. The figure that is given for the states at the Fermi level is the converged one, and not the mesh's. The phonons' own mesh wasn't refined. The phonons were calculated directly at none of the wavevectors that would double the primitive cell, so an instability there could be missed. The usual correction of the interpolated phonons, from a finer mesh of k-points, couldn't be had, so they are interpolated plainly, which can put λ a fifth or more off.", "r²SCAN treats the f electrons of Yb as ordinary band electrons, which is wrong where they are nearly localised. Their repulsion, which is left out, makes them heavier and scatters the carriers, so the real resistivity may be several times higher. Semilocal functionals put Yb's filled 4f levels too high, which makes metals of some of its compounds that are really insulators, and this may be one. Spin–orbit coupling is left out, which may matter with Yb.", "The remaining notes are on the crystal's structure and ground state.", "r²SCAN puts ytterbium's filled 4f states too high, which often closes a gap. In that functional the crystal's electrons nearly fill whole bands, so the real one may well be a semiconductor.", "Spin–orbit coupling takes the ground state's density of states at the Fermi level from 0.39 to 8.24 per eV per atom. So large a change may come from a sharp peak, and is then unreliable."]}, "run_times": {"this_property": ["r²SCAN single point, 2 runs (5 atoms): 5 s (5×5×5 k-mesh) and 8 s (864 k-points) on 4 vCPUs (Intel Xeon).", "r²SCAN relaxation (5 atoms, 500 k-points, 3 steps): 9 s on 4 vCPUs (Intel Xeon).", "r²SCAN DFPT electron–phonon coupling with its ground state, Boltzmann resistivity and Eliashberg equations (5 atoms, 6×6×6 k-mesh, 3×3×3 q-mesh, 18×18×18 fine k- and q-mesh): 37 min on 16 vCPUs (AMD EPYC).", "Together these used 9.9 vCPU-hours."]}}